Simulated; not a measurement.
{"formula": "YInF6", "space_group": "Fm-3m", "property": "point defect", "of": {"defect": "Fe on In's site"}, "method": {"name": "r²SCAN supercell at one k-point, searched from several starting structures in PBEsol, corrected for its size, and set against HSE06's band edges", "program": "VASP 6.6.1, with our DFT code for the band edges and the permittivity, and pydefect 0.10.1 for the correction", "known_error": "Twenty-nine levels of Ti to Cu, nearly all in tetrahedral semiconductors, were 0.2 eV from measured ones on average, but both in gaps of over 3.5 eV were 0.8 too high; formation energies were 0.5 eV off for Schottky and Frenkel pairs, nearly all in halides, and a like calculation of neutral oxygen vacancies was 0.8 eV off."}, "notes": ["Only the nearest neighbours are listed, so longer bonds may be left out.", "The remaining notes are on the crystal's structure and ground state.", "The gap of a halide in r²SCAN is typically 25 to 35% too narrow, by our tests."], "caution": "Some of these results are doubtful; see the notes after them.", "structure": {"cell": {"a": 8.488}, "sites": [["Y", "4a", 0, 0, 0], ["In", "4b", 0.5, 0.5, 0.5], ["F", "24e", 0.2558, 0, 0]], "relaxed_in": "r²SCAN", "starting_structure": "a calculated one from the Alexandria database"}, "values": {"stable_charges": null, "transition_levels": null, "formation_energy_with_fermi_level_at_valence_band_top_eV": null, "formation_energy_with_fermi_level_in_mid_gap_eV": null}, "ground_state": {"method": "r²SCAN", "program": "our DFT code", "energy_above_hull_meV_per_atom": 53, "magnetic_order": "none"}, "notes_on_the_results": {"notes": ["Charges from +3 to −3 were calculated, in a supercell of 48 atoms whose images lie 10.4 Å apart. There, at one mean-value k-point, away from Γ, VASP relaxed 35 defect structures with PBEsol, and then, with r²SCAN, the best at each charge that the defect held. A relaxation stops, often at its first step in the second functional, once it is predicted to gain under 4 meV more in the first or 8 meV in the second, and that gain is counted. One that runs out of steps may have up to 50 meV left. The size correction (after Kumagai and Oba) uses a static permittivity of 5.5.", "The band edges are HSE06's, by our DFT code, 8.3 eV apart. Aligned by the mean electrostatic potential, HSE06's valence-band top lies 1.10 eV below r²SCAN's, and its conduction-band bottom 0.31 eV above r²SCAN's, whose gap is 6.89 eV with the supercell's settings. Unless it is said below, a deep level stays put while those edges move, so its depth changes by that edge's shift.", "The defect's levels aren't settled, since at a charge of +3 and −2 a run didn't finish or didn't settle, and at a charge of −3 the whole cell rearranged. Started from the same rearrangement, the perfect supercell gains nothing that matters in PBEsol, so the rearrangement is the defect's own, and reaches too far for this cell.", "The study goes on without counting those runs of the defect, so none of the numbers below is settled. That leaves no calculated state at a charge of +3 and −2, though one there may be stable. It may lie far lower, so any formation energy below may be far too high, and any charge beyond those that were calculated is a guess. As the Fermi level rises through the gap, the defect's charge goes from +2 to +1, then 0, then −1. (+2/+1) lies 1.30 eV above the valence-band top and 7.00 eV below the conduction-band bottom. (+1/0) lies 1.88 eV above the valence-band top and 6.41 eV below the conduction-band bottom. (0/−1) lies 6.37 eV above the valence-band top and 1.92 eV below the conduction-band bottom.", "At a charge of −1, with four unpaired electrons and 95% of the atoms' spin on one Fe, it has 6 F at 2.04 to 2.07 Å, where In had 6 F at 2.07 Å. At a charge of 0, with five unpaired electrons and 88% of the atoms' spin on one Fe, it has 6 F at 1.95 Å, where In had 6 F at 2.07 Å. At a charge of +1, with four unpaired electrons and 87% of the atoms' spin on one Fe, it has 6 F at 1.76 to 1.89 Å, where In had 6 F at 2.07 Å. At a charge of +2, with three unpaired electrons and 85% of the atoms' spin on one Fe, it has 6 F at 1.76 Å, where In had 6 F at 2.07 Å.", "Formation energy, not settled: 0.31 eV with the Fermi level in mid-gap (−2.87 eV at the valence-band top and −1.61 eV at the conduction-band bottom), under the conditions of growth that favour the defect most, with chemical potentials, counted from the elements at 0 K, of −0.35 eV for Fe and −1.09 eV for In, in equilibrium with solid InF₃ from the Materials Project and solid FeF₃ from the Materials Project. Where the energy is below zero, the defect would form until it had moved the Fermi level. These energies put the crystal 53 meV per atom above its competing phases of other formulas, so it is taken as level with them, which narrows the chemical potentials' range or fixes them.", "At a charge of −1 the defect can capture a hole from the valence-band top, which frees 6.37 eV. Its luminescence isn't settled, since its levels aren't, so these numbers are only for information. The atoms then move, by 1.5 amu^½ Å in mass-weighted distance, and give 1.46 eV to phonons, so the emission peaks at 4.91 eV. Of that relaxation, 0.64 eV is the correction for the cell's size, mostly for the ions' polarisation beyond it. The motion and its forces are only those within the cell. By the forces that set off that motion, the phonons' mean energy is 71 meV, and so the Huang–Rhys factor is 21. That makes the band 0.76 eV wide at half its height in the cold, and 0.81 eV at 300 K. The two states' parabolas cross 4.1 eV up, which is the classical barrier to capture without light. Any error in HSE06's gap passes into these energies.", "At a charge of +3, −2 and −3 at least one starting structure didn't settle, or rearranged the whole cell, and is left out. Where Fe has a partly filled d or f shell, its levels are less sure, since r²SCAN misplaces such a shell.", "These further numbers aren't settled. Another state at a charge of −3 isn't counted, since the whole cell rearranged. If it is counted, then by r²SCAN's own states, at +2, +1, 0, −1, −2 and −3, the uncounted state at a charge of −3 misses being stable by 1.17 eV."]}, "run_times": {"this_property": ["Our DFT code, r²SCAN single point (8 atoms, 4×4×4 k-mesh): 7 s on 4 vCPUs (Intel Xeon).", "Our DFT code, HSE06 single point (8 atoms, 3×3×3 k-mesh): 4 s on 16 vCPUs (AMD EPYC).", "Our DFT code, r²SCAN single point with band energies (8 atoms, 5×5×5 k-mesh, bands at 4 k-points): 8 s on 4 vCPUs (Intel Xeon).", "Our DFT code, r²SCAN DFPT Γ-point phonons, permittivity and Born charges with their ground state (8 atoms, 4×4×4 k-mesh, further k-points of its own for the field's response): 26 s on 4 vCPUs (AMD EPYC).", "pydefect, finite-size charge corrections, 36 runs: 2 to 4 s each on 4 vCPUs, summing to 85 s.", "Its runs, timed or not, include those on the perfect crystal, and any on an element, but not those behind its hull of competing phases."]}}